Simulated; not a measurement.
{"formula": "V2O5", "space_group": "Pmmn", "property": "point defect", "of": {"defect": "Cl on O's site", "site": ["O", "4e", 0.25, 0.1032, 0.4852]}, "method": {"name": "r²SCAN+rVV10 supercell at one k-point, searched from several starting structures in PBEsol, relaxed in VASP, given its energies by single points in our DFT code, corrected for its size, and set against HSE06's band edges", "program": "VASP 6.6.1 for the supercells' structures, with our DFT code for their energies, our DFT code for the band edges and the permittivity, and pydefect 0.10.1 for the correction", "known_error": "Twenty donors' levels were 0.15 eV from measured ones on average, but the seven deeper than 0.1 eV were 0.4 off and the worst 1.4; formation energies were 0.5 eV off for Schottky and Frenkel pairs, nearly all in halides, and a like calculation of neutral oxygen vacancies was 0.8 eV off. All those tests but the oxygen vacancies' had VASP's energies for the supercells, and not our DFT code's. The cells weren't relaxed again in our DFT code, which would usually change the energies only slightly. A capture's relaxation and emission peak are more sensitive to that."}, "notes": ["Charges from +1 to −1 were calculated, in a supercell of 112 atoms whose images lie 11.0 Å apart. There, at one mean-value k-point, away from Γ, VASP relaxed nine defect structures with PBEsol, and then, with r²SCAN+rVV10, the best at each charge that the defect held. A relaxation stops, often at its first step in the second functional, once it is predicted to gain under 4 meV more in the first or 8 meV in the second, and that gain is counted. One that runs out of steps may have up to 50 meV left. The size correction (after Kumagai and Oba) uses a static permittivity of 5 to 27 by axis. Of three sites it is on the one that is lowest at a charge of +1, by 0.76 and 1.16 eV in PBEsol. Its other charges were started only there, and on another site its levels may differ.", "Only the nearest neighbours are listed, so longer bonds may be left out. In such a compound of V, HSE06's gap may be too wide as well as too narrow, and the levels' depths err with it. The edges' error also passes into the formation energies of charged states, and of those with a shallow or localised carrier.", "The remaining notes are on the crystal's structure and ground state.", "A real form can lie above another if it is made at high pressure or temperature. DFT can also misrank two forms, as r²SCAN puts rutile above anatase, and hcp Co above bcc.", "In our tests on thirteen oxides of pentavalent V, the gap in r²SCAN was from 13% narrower than the measured one to 30% wider, and more often wider."], "caution": "Some of these results are doubtful; see the notes after them.", "values": {"host_band_gap_eV": 3.26, "stable_charges": [1, 0], "further_charges_may_be_stable": true, "transition_levels": [{"charges": "+1/0", "above_valence_band_eV": 2.78, "below_conduction_band_eV": 0.48, "kind": "electron localised at the defect"}], "formation_energy_with_fermi_level_at_valence_band_top_eV": {"+1": -1.04, "0": 1.74}, "formation_energy_with_fermi_level_in_mid_gap_eV": 0.59, "growth_for_these_energies": {"favours_the_defect": "most", "chemical_potentials_from_elements_at_0_K_eV": {"Cl": -1.2, "O": -1.1}, "in_equilibrium_with": ["Cl₂ gas at 1000 K and 1 bar", "solid V₃O₇ from the Materials Project"]}, "unpaired_electrons": {"+1": 0, "0": 1}, "capture_of_a_carrier": {"charge_before": 0, "captures": "hole", "zero_phonon_line_eV": 2.78, "relaxation_energy_eV": 0.5, "mean_phonon_energy_meV": 90, "huang_rhys_factor": 5.5, "classical_barrier_to_nonradiative_capture_eV": 2.64, "emission_peak_if_radiative_eV": 2.29, "emission_width_at_300_K_eV": 0.51}}, "structure": {"origin_choice": 2, "cell": {"a": 3.535, "b": 11.563, "c": 4.222}, "sites": [["V", "4e", 0.25, 0.1018, 0.1119], ["O", "2a", 0.25, 0.25, 0.0065], ["O", "4e", 0.25, 0.1032, 0.4852], ["O", "4e", 0.25, 0.5687, 0.9962]], "relaxed_in": "r²SCAN+rVV10", "starting_structure": "a measured one from the Crystallography Open Database"}, "ground_state": {"method": "r²SCAN+rVV10", "program": "our DFT code", "energy_above_hull_meV_per_atom": 13, "magnetic_order": "none"}, "notes_on_the_results": {"notes": ["Aligned by the mean electrostatic potential, HSE06's valence-band top lies 0.66 eV below r²SCAN+rVV10's, and its conduction-band bottom 0.59 eV above r²SCAN+rVV10's, whose gap is 2.01 eV with the supercell's settings. Unless it is said below, a deep level stays put while those edges move, so its depth changes by that edge's shift.", "The formation energies and levels are from single points in our DFT code with r²SCAN+rVV10, at the same k-point, on the structures that VASP relaxed: the perfect cell's and the defect's at a charge of +1, and also as the trapped electron distorts it. The elements' energies are our DFT code's too, as the chemical potentials are. The structures, the spins, the orbitals that decide which states count and the relaxation that follows a capture are VASP's. So are r²SCAN's own gap and band edges above, and the energy by which the perfect crystal traps a carrier, which therefore compares only roughly with the energies here.", "At the level (+1/0) the electron is localised on a single V (one with 1 Cl and 5 O neighbours). Its energy is taken from the orbital that it fills, in the distorted cell with that orbital empty, since r²SCAN would spread it out, and moves with the conduction-band bottom from r²SCAN to HSE06. It isn't known whether the defect can turn negative, since no starting structure put a second electron into the first one's distortion.", "At a charge of +1, it has 1 V at 2.15 Å, where O had 1 V at 1.58 Å, and lies 0.3 Å off the site. At a charge of 0 the defect has the localised electron. 68% of its orbital is on one V. The V's 5 bonds to O, of 1.70 to 2.07 Å, change by between −0.01 and +0.07 Å, and its bond to Cl, of 2.15 Å, lengthens by 0.01 Å.", "At a charge of 0 the defect can capture a hole from the valence-band top, which frees 2.78 eV. The atoms then move, by 1.1 amu^½ Å in mass-weighted distance, and give 0.50 eV to phonons, so the emission peaks at 2.29 eV. Of that relaxation, 0.22 eV is the correction for the cell's size, mostly for the ions' polarisation beyond it. The motion and its forces are only those within the cell. By the forces that set off that motion, the phonons' mean energy is 90 meV, and so the Huang–Rhys factor is 5.5. That makes the band 0.50 eV wide at half its height in the cold, and 0.51 eV at 300 K. The two states' parabolas cross 2.6 eV up, which is the classical barrier to capture without light. Any error in HSE06's gap passes into these energies. Stiff modes rule the phonons' mean energy, so the Huang–Rhys factor is a lower bound. The hole is taken from its band's edge, though by this method it first traps itself in this crystal, by 0.38 eV, which would lower the zero-phonon line by as much. In our tests in GaN, this method's emission peaks were 0.15 to 0.9 eV too low.", "At a charge of −1 the extra electrons spread widely from each of the search's usual starting structures that settled in PBEsol, whose conduction band lies too low. So three distorted starting structures were relaxed again at a k-point where that band lies 0.09 eV higher. None gave a settled structure with those electrons localised in the gap. A DX centre isn't ruled out.", "Cl₂ and O₂ are taken as no richer than at 1000 K and 1 bar, and all else is at 0 K. With the Fermi level less than 1.04 eV above the valence-band top its energy is below zero, so it would form until it had pushed the Fermi level back.", "The remaining notes are on the crystal's structure and ground state.", "The crystal's relaxation began in space group Pmn2_1 with 14 atoms in the primitive cell, and ended within 0.03 Å of the higher symmetry of space group Pmmn.", "The crystal lies 13 meV per atom above another structure of this formula, one from our own calculations in space group P4/n."]}, "run_times": {"this_property": ["Our DFT code, r²SCAN single point, 2 runs (14 atoms): 6 s (48 k-points) and 9 s (224 k-points) on 4 vCPUs (AMD EPYC).", "Our DFT code, r²SCAN single point with band energies (14 atoms, 48 k-points, bands at 97 k-points): 7 s on 16 vCPUs (AMD EPYC).", "Our DFT code, r²SCAN single point with band energies, 3 runs (14 atoms): from 8 s (48 k-points, bands at 31 k-points) to 9 s (120 k-points, bands at 4 k-points) on 4 vCPUs (AMD EPYC), summing to 25 s.", "Our DFT code, HSE06 single point with band energies (14 atoms, 64 k-points, bands at 3 k-points): 49 s on 16 vCPUs (AMD EPYC).", "Our DFT code, r²SCAN DFPT Γ-point phonons, permittivity and Born charges with their ground state (14 atoms, 100 k-points, further k-points of its own for the field's response): 31 s on 16 vCPUs (AMD EPYC).", "pydefect, finite-size charge corrections, 12 runs: 2 to 5 s each on 4 vCPUs, summing to 33 s.", "Our DFT code, r²SCAN+rVV10 single point, 3 runs (112 atoms, 1 k-point): from 38 s to 2.2 min (charged cell) on 4 vCPUs (Intel Xeon), summing to 4.8 min.", "Our DFT code, r²SCAN+rVV10 single point with band energies, 2 runs (14 atoms, 120 k-points): 12 s (bands at 4 k-points) and 31 s (bands at 18 k-points) on 4 vCPUs (Intel Xeon).", "Its runs, timed or not, include those on the perfect crystal, and any on an element, but not those behind its hull of competing phases."]}}